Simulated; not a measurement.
{"formula": "LaRu2SiP", "space_group": "I4mm", "property": "band gap", "method": {"name": "HSE06, without phonons or spin–orbit coupling", "program": "dft", "known_error": "In our tests HSE06 closed several narrow gaps, of up to 0.3 eV, and an optical one of 0.75 eV. A zero can also be false where the real crystal has a lower symmetry."}, "values": {"band_gap_eV": 0.0}, "structure": {"cell": {"a": 4.149, "c": 10.145}, "sites": [["La", "2a", 0, 0, 0], ["Ru", "4b", 0, 0.5, 0.2443], ["Si", "2a", 0, 0, 0.3578], ["P", "2a", 0, 0, 0.6372]], "relaxed_in": "r²SCAN", "starting_structure": "a calculated one from the Open Quantum Materials Database"}, "ground_state": {"method": "r²SCAN", "program": "dft", "energy_above_hull_meV_per_atom": 0, "band_gap_eV": 0.0, "magnetic_order": "none"}, "run_times": {"this_property": ["HSE06 single point with band energies (5 atoms, 243 k-points, bands at 7 k-points): 19 s on 16 vCPUs (AMD EPYC)."]}}